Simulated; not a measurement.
{"formula": "Sr2NiZn", "space_group": "R3m", "property": "plasma frequency and Fermi velocity", "method": {"name": "r²SCAN+rVV10", "program": "The DFT code and BoltzTraP2 26.3.1", "known_error": "In our tests on 28 metals, its plasma frequencies missed the measured ones by 13% in the median and were mostly too high, most of all in the magnets Fe and FeSn, at 1.7 and 2.6 times the measured."}, "notes": ["BoltzTraP2 interpolated the bands from 512 irreducible k-points. The sums over the Fermi surface are at 300 K, without spin–orbit coupling. The plasma frequency is Drude's, unscreened. All electrons are taken to have one mean free path λ, which isn't calculated. Correlations that make electrons heavier are left out."], "values": {"plasma_frequency_eV": 3.7, "rms_fermi_velocity_1e5_m_per_s": 5.16, "resistivity_times_mean_free_path_1e-16_ohm_m2": 19.6, "lowest_plasma_frequency_eV": 3.69, "highest_plasma_frequency_eV": 3.73, "resistivity_times_mean_free_path_along_best_axis_1e-16_ohm_m2": 19.2, "resistivity_times_mean_free_path_along_worst_axis_1e-16_ohm_m2": 19.8}, "structure": {"cell": {"a": 4.238, "c": 23.704}, "sites": [["Sr", "3a", 0, 0, 0], ["Sr", "3a", 0, 0, 0.1721], ["Ni", "3a", 0, 0, 0.4191], ["Zn", "3a", 0, 0, 0.7528]], "relaxed_in": "r²SCAN+rVV10", "starting_structure": "a calculated one from the Alexandria database"}, "ground_state": {"method": "r²SCAN+rVV10", "program": "dft", "energy_above_hull_meV_per_atom": 7, "magnetic_order": "none"}, "notes_on_the_results": {"notes": ["The plasma frequency is 3.69 eV in the ab plane and 3.73 along c, with a root mean square of 3.70. On their own k-mesh, these sums have 0.61 states per eV and atom at the Fermi level.", "The resistivity times λ is 19.8 × 10⁻¹⁶ Ω m² in the ab plane and 19.2 along c, with a harmonic mean of 19.6."]}, "run_times": {"this_property": ["r²SCAN+rVV10 single point with band energies, 2 runs (4 atoms, 400 k-points): 16 s (bands at 80 k-points) and 24 s (bands at 213 k-points) on 4 vCPUs (AMD EPYC).", "r²SCAN+rVV10 single point with band energies, 3 runs (4 atoms, 400 k-points): from 12 s (bands at 512 k-points) to 14 s (bands at 320 k-points) on 16 vCPUs (AMD EPYC), summing to 39 s.", "BoltzTraP2, band interpolation and Boltzmann transport, 3 runs (4 atoms, 3 bands): from 7 s (80 irreducible k-points) to 8 s (512 irreducible k-points) on 4 vCPUs (AMD EPYC), summing to 23 s.", "Together these used 15 vCPU-minutes."]}}